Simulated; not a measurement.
{"formula": "RbNa3Cu2P2", "space_group": "Pm", "property": "relaxed structure and formation energy", "method": {"name": "r²SCAN", "program": "dft", "known_error": "On compounds other than oxides and halides in our tests, it missed measured formation enthalpies by 0.06 eV per atom and volumes by 1.6% on average. Its competing phases and elements may have used any of our builds. Put on one zero, their energies agreed within 0.13 meV per atom in nine of ten, but about one magnetic run in fifty ended in another state."}, "notes": ["The hull is built from a list of measured and predicted phases of these elements, in the same method. Most of those were relaxed by a learned potential and then loosely by DFT, which in a few left the potential's cell as it was.", "In our tests the cohesive energies of 22 transition metals missed by 0.4 eV per atom on average, and a compound carries its elements' errors in proportion.", "A label such as Na1 counts that element's sites, in the structure's order.", "The formation energy is relative to bcc Rb, bcc Na, fcc Cu and black P (measured enthalpies usually start from red P or else from white P, which lies higher).", "Our list of phases has no other structure of this formula, so none was compared."], "caution": "Some of these results are doubtful; see the notes after them.", "structure": {"cell": {"a": 5.54, "b": 5.294, "c": 6.28, "beta": 105.9}, "sites": [["Rb", "1a", 0, 0, 0], ["Na", "1a", 0.3613, 0, 0.6753], ["Na", "1b", 0.1046, 0.5, 0.3768], ["Na", "1b", 0.746, 0.5, 0.6713], ["Cu", "2c", 0.5637, 0.2573, 0.1884], ["P", "1a", 0.777, 0, 0.4531], ["P", "1b", 0.3497, 0.5, 0.9108]], "relaxed_in": "r²SCAN", "before_relaxation": {"source": "a calculated one from the Open Quantum Materials Database", "space_group": "Pm", "cell": {"a": 5.71, "b": 5.359, "c": 6.022, "beta": 104.66}, "sites": [["Rb", "1a", 0, 0, 0], ["Na", "1a", 0.3592, 0, 0.6641], ["Na", "1b", 0.0717, 0.5, 0.3804], ["Na", "1b", 0.7108, 0.5, 0.6878], ["Cu", "2c", 0.5475, 0.2545, 0.1851], ["P", "1a", 0.7703, 0, 0.4525], ["P", "1b", 0.3135, 0.5, 0.9161]]}}, "values": {"formation_energy_eV_per_atom": -0.395, "energy_above_hull_meV_per_atom": 54, "cohesive_energy_eV_per_atom": 2.71, "band_gap_eV": 0.69, "gap_is_direct": false, "least_direct_gap_eV": 0.97, "density_g_per_cm3": 3.22, "volume_Å3_per_atom": 22.14, "magnetic_order": "none", "dimensions_of_bonding": 3, "is_polar": true, "nearest_neighbours_Å": {"Cu–P": 2.22, "Na–P": 2.98, "Na–Na": 3.06, "Rb–Na": 3.23}, "neighbours": {"Rb": "6 Na at 3.23 to 3.57 Å, 4 Cu (2 at 3.27 and 2 at 3.31 Å) and 4 P (1 at 3.32, 1 at 3.40 and 2 at 3.42 Å)", "Na1 and Na3": "4 P at 2.98 to 3.27 Å, 2 Rb at 3.23 to 3.57 Å, 4 Na at 3.06 to 3.53 Å and 2 Cu at 3.19 to 3.39 Å", "Na2": "4 Na (1 at 3.06, 2 at 3.33 and 1 at 3.53 Å), 4 Cu (2 at 3.18 and 2 at 3.34 Å), 4 P (1 at 3.25, 2 at 3.32 and 1 at 3.55 Å) and 2 Rb at 3.49 Å", "Cu": "2 P at 2.22 and 2.23 Å (177° apart), 2 Cu at 2.57 and 2.72 Å, 4 Na at 3.18 to 3.39 Å and 2 Rb at 3.27 and 3.31 Å", "P1 and P2": "2 Cu at 2.22 to 2.23 Å (70 to 76° apart), 6 Na at 2.98 to 3.55 Å and 2 Rb at 3.32 to 3.42 Å"}, "lowest_mixture_of_other_formulas": [{"formula": "Na2CuP", "space_group": "Cmcm", "share_of_atoms": 0.75, "formation_energy_eV_per_atom": -0.468, "structure_is_from": "the Materials Project"}, {"formula": "Rb2CuP", "space_group": "Cmcm", "share_of_atoms": 0.25, "formation_energy_eV_per_atom": -0.392, "structure_is_by_analogy": true}], "energy_above_that_mixture_meV_per_atom": 54}, "notes_on_the_results": {"notes": ["DFT reaches this structure both by itself and after a learned potential has taken the relaxation's first steps. No distortion of lower symmetry was looked for, except any that an order of spins or orbitals brings, so the crystal may be unstable against one.", "With a gap as narrow as this crystal's, r²SCAN can put the wrong valley lowest, as it does in Ge.", "Through its 4 P, Na1 shares edges with 6 Na, and corners with 8 Na (Na–P–Na 118 to 128°). Through its 4 P, Na2 shares a face with 1 Na, edges with 2 Na, and corners with 13 Na (Na–P–Na 69 to 157°). Through its 4 P, Na3 shares a face with 1 Na, edges with 4 Na, and corners with 9 Na (Na–P–Na 69 to 157°). That count leaves out Rb and Cu.", "No moments survive from a start with parallel spins.", "The band gap is indirect, from the zone-boundary point k = (0, 0, 0.5) to Γ. The least direct gap lies at Γ. Here k is in the reciprocal axes of the conventional cell.", "At its size, the gap in r²SCAN is typically 20 to 40% too narrow, by our tests, and can be under half the real one."]}, "run_times": {"relaxation_and_ground_state": ["The learned potential PET-MAD, first guess at the structure, which DFT may not use (8 atoms): 15 s on 4 vCPUs (AMD EPYC).", "r²SCAN single point, 5 runs (8 atoms): from 16 s (60 k-points, spin-polarised) to 32 s (240 k-points) on 4 vCPUs (Intel Xeon), summing to 2.0 min.", "r²SCAN relaxation, 2 runs (8 atoms, 5 steps): 27 s (60 k-points) and 40 s (96 k-points) on 4 vCPUs (Intel Xeon).", "r²SCAN single point with band energies (8 atoms, 120 k-points, bands at 211 k-points): 28 s on 16 vCPUs (Intel Xeon).", "r²SCAN single point with band energies (8 atoms, 120 k-points, bands at 21 k-points): 16 s on 4 vCPUs (Intel Xeon).", "Together these used 22 vCPU-minutes."]}}